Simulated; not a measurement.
{"formula": "CdZn(SCN)4", "space_group": "I-4", "property": "elastic stiffness", "method": {"name": "r²SCAN, from the stresses under strains of about 1% with the atoms relaxed, at 0 K", "program": "dft", "known_error": "In our tests of r²SCAN on semiconductors and insulators without moments, the bulk modulus was typically 6% from the measured one (167 crystals), and the shear modulus 4%, mostly too high (57)."}, "notes": ["The constants are the independent ones, in Voigt's notation, with x along a and y in the plane of a and b.", "The first three moduli are a polycrystal's, as Hill's means of Reuss's and Voigt's bounds, and they give the sound speeds and the Debye temperature. The hydrostatic bulk modulus is a single crystal's, in the limit of zero pressure. The minimum conductivity is Cahill's estimate of what vibrations alone would carry in the same solid fully disordered, at high temperature, and isn't the crystal's.", "An elastically stable crystal can still have unstable vibrations.", "The remaining notes are on the crystal's structure and ground state.", "The gap in r²SCAN is typically 20 to 30% too narrow, by our tests."], "caution": "Some of these results are doubtful; see the notes after them.", "values": {"bulk_modulus_GPa": 8.7, "shear_modulus_GPa": 4.4, "young_modulus_GPa": 11.4, "poisson_ratio": 0.28, "elastically_stable": true, "elastic_constants_GPa": {"C11": 29.1, "C12": 6.8, "C13": 7.0, "C33": 5.8, "C44": 5.1, "C66": 2.8, "C16": -0.6}, "density_g_per_cm3": 2.42, "hydrostatic_bulk_modulus_GPa": 5.7, "bulk_modulus_bounds_GPa": [5.7, 11.7], "shear_modulus_bounds_GPa": [3.4, 5.5], "universal_anisotropy_index": 4.1, "bulk_over_shear_modulus": 1.96, "young_moduli_along_x_y_z_GPa": [20.4, 20.4, 3.1], "linear_compressibilities_along_x_y_z_per_TPa": [-10.9, -10.9, 199], "longitudinal_sound_speed_km_per_s": 2.46, "transverse_sound_speed_km_per_s": 1.35, "mean_sound_speed_km_per_s": 1.51, "debye_temperature_K": 165, "minimum_lattice_thermal_conductivity_W_per_m_K": 0.39}, "structure": {"cell": {"a": 11.116, "c": 4.548}, "sites": [["Cd", "2a", 0, 0, 0], ["Zn", "2c", 0, 0.5, 0.25], ["C", "8g", 0.0734, 0.2753, 0.8849], ["N", "8g", 0.0441, 0.3611, 0.0131], ["S", "8g", 0.1179, 0.1571, 0.6993]], "relaxed_in": "r²SCAN", "starting_structure": "a measured one from the Crystallography Open Database"}, "ground_state": {"method": "r²SCAN", "program": "dft", "energy_above_hull_meV_per_atom": 271, "magnetic_order": "none"}, "notes_on_the_results": {"notes": ["The crystal is so anisotropic that its polycrystal's moduli are only a rough guide."]}, "run_times": {"this_property": ["r²SCAN relaxation in a fixed cell for the elastic constants, 5 runs (14 atoms, 81 k-points): from 6 s (1 step) to 22 s (5 steps) on 16 vCPUs (AMD EPYC), summing to 80 s."]}}